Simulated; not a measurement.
{"formula": "MnSc2Se4", "space_group": "Fd-3m", "property": "vacancy", "of": {"defect": "Se vacancy", "charge": 0}, "method": {"name": "r²SCAN supercell, relaxed in a fixed cell", "program": "dft", "known_error": "In 25 pure metals the vacancy's energy was 0.3 eV from the measured one on average and up to 1.1 eV off, and five vacancies other than O's in compounds with a gap were 0.2 to 1.1 eV too low; no alloy or metallic compound was checked, and of magnetic compounds only two oxides, whose O vacancies were 0.3 and 0.9 eV too high."}, "notes": ["It is in an antiferromagnetic supercell of 84 atoms that repeats every 11.1 Å.", "In the compound the chemical potential of Se is at most its element's, and wherever it is lower, the vacancy costs less by as much.", "This functional tends to spread electrons that may really be localised, with a distortion and a deep level, and no starting structure was made to localise a single one.", "Only the neutral defect was calculated, though in a crystal with a gap a charged one may cost less.", "The remaining notes are on the crystal's structure and ground state.", "r²SCAN can choose the wrong magnetic order, or give one to a crystal that really has none."], "caution": "The crystal's structure or ground state is in some doubt; see the notes after the results.", "structure": {"origin_choice": 2, "cell": {"a": 11.119}, "sites": [["Mn", "8a", 0.125, 0.125, 0.125], ["Sc", "16d", 0.5, 0.5, 0.5], ["Se", "32e", 0.2564, 0.2564, 0.2564]], "relaxed_in": "r²SCAN", "starting_structure": "a calculated one from the Materials Project"}, "values": {"formation_energy_with_its_atom_put_in_its_element_eV": 3.88, "the_same_with_no_atom_moved_eV": 4.63, "element_as": "trigonal Se (space group P3_121)", "change_of_net_moment_muB": null}, "ground_state": {"method": "r²SCAN", "program": "dft", "energy_above_hull_meV_per_atom": 0, "magnetic_order": "antiferromagnetic"}, "notes_on_the_results": {"notes": ["A magnetic order or a slight distortion makes its Se atoms unlike, and this is the cheapest that was calculated.", "Relaxing moves the nearest atoms: 1 Mn by 1.91 Å outwards; 3 Sc by 0.37 Å outwards on average. The distances that shorten by 0.4 Å or more, to under 3.6 Å, are 1 Mn–Mn from 4.81 to 3.06 Å and 3 Mn–Se from 4.63 to 3.04 Å.", "It has a net moment of 0.22 μB. This cell's electrons don't divide between the spins in whole numbers, as a lone defect's would, so its moment is unsure. The crystal's gap in r²SCAN is 1.29 eV, and the vacancy leaves 2.0 electrons in the conduction band or near it. Electrons or holes crowd the band of so small a cell, and an estimate of that, 0.47 eV, has been taken off the energy. Even so, the vacancy's energy can lie 0.5 eV from a lone one's.", "A learned potential (PET-OMat) gave DFT its first guesses, and found no other low minimum by pushing the atoms around this vacancy. Also relaxed: another Se from its first guess, 0.05 eV higher (its largest move is Mn's 1.83 Å, its shortest new contact is Mn–Se at 3.06 Å and its highest filled level lies about 1.5 eV above the valence band); Se from the undistorted crystal, 0.55 eV higher (its largest move is Mn's 0.63 Å and its highest filled level lies about 0.9 eV above the valence band); another Se from the undistorted crystal, 0.55 eV higher (its largest move is Mn's 0.63 Å and its highest filled level lies about 0.9 eV above the valence band).", "The remaining notes are on the crystal's structure and ground state.", "Without a U, the gap in r²SCAN of a compound with moments on an open d shell can be several times too narrow."]}, "run_times": {"this_property": ["The learned potential PET-OMat, relaxations of a supercell with a vacancy (83 atoms, 2 defect positions): 60 s on 16 vCPUs (AMD EPYC).", "r²SCAN relaxation in a fixed cell, 5 runs (4 k-points, spin-polarised): from 95 s (84 atoms, 4 steps) to 3.4 min (83 atoms, 6 steps) on 16 vCPUs, summing to 11 min.", "r²SCAN single point, 7 runs (spin-polarised): from 31 s (28 atoms, 36 k-points) to 3.6 min (83 atoms, 12 k-points) on 16 vCPUs (AMD EPYC), summing to 14 min.", "r²SCAN single point (28 atoms, 12 k-points, spin-polarised): 37 s on 4 vCPUs (AMD EPYC).", "Together these used 7.0 vCPU-hours.", "Its runs, timed or not, include those on the perfect crystal, but not any shared ones behind its element's energy."]}}